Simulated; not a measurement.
{"formula": "Zn3(BO3)(PO4)", "space_group": "Cm", "property": "surface energy and band edges", "of": {"face": "(1 1 -1)", "terminations": ["Zn, with O at 0.22 Å and Zn at 0.65 Å beneath it as cut", "B, with O at 0.11 Å beneath it as cut"]}, "method": {"name": "r²SCAN on a slab, with HSE06 for the band edges that are marked so", "program": "dft", "known_error": "We haven't tested such a face's values against measurement."}, "notes": ["The surface stress is rough: in our test on one face of a metal, it went from 0.8 to 1.9 N/m with the mesh and the thickness.", "The cut breaks 13.9 Zn–O (1.98 to 2.10 Å) and 1.7 B–O (1.39 Å) bonds per nm², besides 1.7 Zn–O (2.50 Å) contacts, for the two new faces together.", "The slab's two sides differ, so its energy and stress are their means, and any pair of numbers is in the order of the terminations.", "The slab is bare and stoichiometric. A learned potential (PET-OMat) chose its cut and starting positions, from which r²SCAN relaxed it, with its middle held. A reconstruction may have been missed.", "The remaining notes are on the crystal's structure and ground state.", "The gap in r²SCAN is typically 20 to 30% too narrow, by our tests."], "caution": "Some of these results are doubtful; see the notes after them.", "structure": {"cell": {"a": 9.727, "b": 12.738, "c": 4.891, "beta": 119.86}, "sites": [["Zn", "4b", 0, 0.1089, 0], ["Zn", "4b", 0.02, 0.363, 0.9976], ["Zn", "4b", 0.1911, 0.2493, 0.6926], ["B", "4b", 0.3603, 0.287, 0.3623], ["P", "2a", 0.1953, 0, 0.6937], ["P", "2a", 0.6498, 0, 0.6013], ["O", "2a", 0.0482, 0, 0.3604], ["O", "2a", 0.1471, 0, 0.95], ["O", "2a", 0.5678, 0, 0.2373], ["O", "2a", 0.8303, 0, 0.7387], ["O", "4b", 0.0996, 0.4003, 0.7034], ["O", "4b", 0.2087, 0.2825, 0.3156], ["O", "4b", 0.2918, 0.1005, 0.7286], ["O", "4b", 0.3864, 0.2798, 0.1091], ["O", "4b", 0.4886, 0.294, 0.6638]], "relaxed_in": "r²SCAN", "starting_structure": "a measured one from the Crystallography Open Database", "slab": {"atoms": 120, "thickness_A": 22.8, "surface_cell": {"a": 8.01, "b": 8.03, "gamma": 116.5}}}, "values": {"mean_surface_energy_J_per_m2": 1.25, "ionisation_energy_eV": null, "electron_affinity_eV": null, "mean_tensile_surface_stress_averaged_over_directions_N_per_m": -0.1, "outer_atoms_move_out_from_slab_middle_A": [{"Zn": -0.38}, {"B": -0.41}]}, "ground_state": {"method": "r²SCAN", "program": "dft", "energy_above_hull_meV_per_atom": 5, "magnetic_order": "none"}, "notes_on_the_results": {"notes": ["Once relaxed, the slab seems to have an electric field inside, which tilts its levels from one face to the other. So its levels are unreliable, and aren't given as values.", "Relaxing moves Zn atoms by up to 2.0 Å, so the values are of a face that has rearranged, and may no longer end as it was cut.", "The slab has next to no gap, because its faces have states of their own or charge passes between them. Moments or a larger reconstruction could open a gap and lower the energy.", "The surface stress isn't converged with thickness: a thinner slab gives -0.3 N/m.", "Another cut of this face, which the learned potential puts about as low or lower, wasn't calculated to the end or failed a check."]}, "run_times": {"this_property": ["The learned potential PET-OMat, first guess at the structure, which DFT may not use (24 atoms): 12 s on 4 vCPUs (AMD EPYC).", "The learned potential PET-OMat, screening and relaxations of candidate slabs, 4 runs (at most 128 atoms): from 2.4 min (1 face) to 10 min (15 faces) on 16 vCPUs, summing to 21 min.", "r²SCAN relaxation in a fixed cell, 5 runs (cell with vacuum): from 23 s (48 atoms, 8 k-points, 6 steps) to 4.1 min (120 atoms, 25 k-points, 3 steps) on 16 vCPUs (AMD EPYC), summing to 9.3 min.", "r²SCAN single point, 17 runs: from 20 s (24 atoms, 128 k-points) to 8.3 min (120 atoms, 49 k-points, cell with vacuum) on 16 vCPUs (AMD EPYC), summing to 47 min.", "r²SCAN single point, 5 runs: from 30 s (24 atoms, 54 k-points) to 44 s (24 atoms, 70 k-points) on 4 vCPUs (AMD EPYC), summing to 3.0 min.", "r²SCAN single point with band energies, 2 runs (cell with vacuum): 89 s (72 atoms, 15 k-points, bands at 29 k-points) and 9.4 min (120 atoms, 49 k-points, bands at 20 k-points) on 16 vCPUs (AMD EPYC).", "r²SCAN single point with band energies, 2 runs (24 atoms, bands at 1 k-point): 15 s (24 k-points) and 20 s (45 k-points) on 4 vCPUs (AMD EPYC).", "HSE06 single point with band energies (24 atoms, 24 k-points, bands at 3 k-points): 32 s on 16 vCPUs (AMD EPYC).", "HSE06 single point, 2 runs (cell with vacuum): 6.5 min (48 atoms, 6 k-points) and 34 min (72 atoms, 9 k-points) on 16 vCPUs (AMD EPYC).", "Together these used 35 vCPU-hours.", "These runs were for 5 cuts of its faces together."]}}